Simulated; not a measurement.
{"property": "how strain changes a point defect's energies", "host": "B2 RuAl", "formula": "RuAl", "defect": "Pt on a site of Al", "symbol": "Pt_Al", "method": "Plane-wave PAW DFT, in a supercell of 128 sites with 6×6×6 k-points, Methfessel–Paxton smearing of 0.2 eV and the defect's own symmetry, at 0 K and without vibrations, dispersion or spin–orbit coupling. It started on that site and was rattled and relaxed, and no other site was searched. PBEsol relaxed the atoms to 0.005 eV/Å without strain, and to 0.01 at each strain of the series. r²SCAN and RPBE each moved the atoms again, without strain. Each method has its own lattice and elastic constants, and its cutoff's middle is 390 eV in PBEsol, 570 eV in r²SCAN and 390 eV in RPBE. Each relaxed cell was searched for lower electronic states of that symmetry. A strained one starts from the unstrained structure and magnetic order, so another form may come lower under strain. Dipoles come from the stress less the perfect supercell's, averaged over the defect's own symmetry.", "known_error": "On about 4×4×4 k-points the main method (PBEsol, or RPBE in Fe, Co and Ni) missed 63 measured volumes of solutes and vacancies in elemental metals by just over 25% of their mean size on average, with every clear sign right, which narrowly fails a mark that was set beforehand. It was worst in iron and for both vacancies that were checked, whose contractions came out about twice the measured ones. No compound was checked. The series' departures from straight lines depend on the k-mesh, and are unsure.", "definitions": "Strain and stress are positive in tension. The conventional cell's a lies along x and its b in the plane of x and y, and tensors are listed as xx, yy, zz, yz, xz and xy. The elastic dipole is minus the formation energy's slope in the strain, with the atoms' chemical potentials fixed. The relaxation volume is that energy's slope in the pressure, where 1 Å³ is 6.24 meV/GPa. It's the crystal's change of volume at a fixed number of sites. An atom's listed neighbours are only its nearest, and may leave out bonds that are over about a tenth longer. Under biaxial strain the crystal is a film on the named plane with a free face, and under uniaxial stress a bar along the named direction with free sides, both by linear elasticity.", "notes": [], "host_crystal": {"space_group": "Pm-3m", "a_b_c_Å": {"PBEsol": [2.976, 2.976, 2.976], "r²SCAN": [2.983, 2.983, 2.983], "RPBE": [3.021, 3.021, 3.021]}, "volume_per_atom_Å3": {"PBEsol": 13.18, "r²SCAN": 13.27, "RPBE": 13.79}, "bulk_modulus_GPa": {"PBEsol": 219, "r²SCAN": 221, "RPBE": 194}, "elastic_constants_in_PBEsol_GPa": {"C11": 337, "C12": 160, "C44": 136}}, "structure_in_PBEsol": {"point_group_within_0.04_Å": "m-3m", "in_words": "One Pt has 8 Ru at 2.61 Å, and lies on a site of Al, which in the perfect crystal has 8 neighbours at a mean 2.58 Å.", "nearest_atoms_Å": ["Pt 0.00 0.00 0.00", "Ru -1.50 -1.50 -1.50", "Ru -1.50 -1.50 1.50", "Ru 1.50 -1.50 -1.50", "Ru 1.50 -1.50 1.50", "Ru -1.50 1.50 -1.50", "Ru 1.50 1.50 -1.50", "Ru -1.50 1.50 1.50", "Ru 1.50 1.50 1.50"]}, "Bader_charges_and_volumes_in_PBEsol": "Pt -0.63 e and 16.1 Å³; the perfect host's Al +1.95 e and 5.3 Å³; the perfect host's Ru -1.95 e and 21.1 Å³", "elastic_dipole_eV": {"PBEsol": [4.4, 4.4, 4.4, 0.0, 0.0, 0.0], "r²SCAN": [4.8, 4.8, 4.8, 0.0, 0.0, 0.0], "RPBE": [4.2, 4.2, 4.2, 0.0, 0.0, 0.0]}, "relaxation_volume_Å3": {"PBEsol": 3.2, "r²SCAN": 3.5, "RPBE": 3.5}, "slopes_of_the_formation_energy": {"meV_per_%_of_biaxial_strain": {"(0 0 1)": {"PBEsol": -46, "r²SCAN": -52, "RPBE": -45}}, "meV_per_%_of_strain_under_uniaxial_stress": {"[1 0 0]": {"PBEsol": -16, "r²SCAN": -18, "RPBE": -15}}}, "agreement_of_the_methods": "Each of the defect's volumes and slopes has 3 methods. Of the 3 that aren't close to zero, they agree on every sign, and their range is a median 13% of the largest size.", "series_in_PBEsol": {"hydrostatic_pressure": {"volume_change_%": [-1.5, 0.0, 1.5], "pressure_GPa": [3.41, 0.0, -3.17], "defect": {"change_in_formation_energy_meV": [69, 0, -62], "mean_distance_from_Pt_to_its_8_nearest_Ru_Å": [2.597, 2.607, 2.618]}}, "biaxial_strain_on_(0 0 1)": {"strain_%": [-2.0, -1.0, 0.0, 1.0, 2.0], "stress_GPa": [-7.35, -3.56, 0.0, 3.35, 6.53], "volume_change_per_unit_strain": 1.05, "defect": {"change_in_formation_energy_meV": [82, 44, 0, -48, -97], "mean_distance_from_Pt_to_its_8_nearest_Ru_Å": [2.592, 2.6, 2.607, 2.615, 2.625]}}, "uniaxial_stress_along_[1 0 0]": {"strain_%": [-1.0, 0.0, 1.0], "stress_GPa": [-2.4, 0.0, 2.28], "volume_change_per_unit_strain": 0.36, "defect": {"change_in_formation_energy_meV": [14, 0, -17], "mean_distance_from_Pt_to_its_8_nearest_Ru_Å": [2.605, 2.607, 2.61]}}}, "run_times": ["PBEsol relaxation, in the DFT code (128 atoms): 21 s on 32 vCPUs (AMD EPYC).", "PBEsol relaxation and search for lower states of the perfect supercell, in the DFT code (128 atoms): 69 s on 32 vCPUs (AMD EPYC).", "PBEsol relaxation and search for lower states, in the DFT code (128 atoms): 336 s on 32 vCPUs (Intel Xeon).", "PBEsol relaxations and searches for lower states under strain of the perfect supercell, in the DFT code, 3 runs (128 atoms): 167 to 805 s each on 32 vCPUs (AMD EPYC).", "PBEsol relaxations and searches for lower states under strain, in the DFT code, 3 runs (128 atoms): 364 to 950 s each on 32 vCPUs (AMD EPYC, Intel Xeon).", "r²SCAN relaxation and search for lower states of the perfect supercell, in the DFT code (128 atoms): 201 s on 32 vCPUs (AMD EPYC).", "r²SCAN relaxation and search for lower states, in the DFT code (128 atoms): 471 s on 32 vCPUs (AMD EPYC).", "RPBE relaxation and search for lower states of the perfect supercell, in the DFT code (128 atoms): 80 s on 32 vCPUs (AMD EPYC).", "RPBE relaxation and search for lower states, in the DFT code (128 atoms): 249 s on 32 vCPUs (Intel Xeon)."]}